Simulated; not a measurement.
{"material": "amorphous SiO₂/largely crystalline HfO₂ with an oxide layer of 50% Be and 50% P, at 3.6×10¹⁴ cations/cm²", "family": "thinner and thicker dipole layers between amorphous silica and largely crystalline hafnia", "design": {"dopant": "P", "codopant": "Be", "share": 50, "cations": 4}, "added_cations_1e14_per_cm2": {"Be": 1.81, "P": 1.81}, "method": "Learned potentials made this structure. NEP89 quenched the two films, and PET-MAD relaxed them, and then, with every mass set to 25 u, melted the middle of the stack at 5000 K, held it at 3200 K for 4.5 ps, cooled it to 1400 K in 9 ps and then to 100 K, and relaxed it. r²SCAN at 500 eV (PAW, Γ point, dipole correction) then relaxed it for up to 12 steps, towards 0.12 eV/Å. Atoms tagged 0 stayed where the potentials put them, and those tagged 2 moved as one body. The undoped stacks' and crystalline oxides' values were calculated beforehand in the DFT code, with the same PAW files. A threshold shift is the vacuum step of a blank, which is the same stack with a layer of HfO₂, less this stack's. In trials with P alone, at eight cations a cell, no chain of bonds joined the silica to the hafnia in 3 of 16 cells. The shift of such a cell is that of two separate faces with the oxide between them, and not of a bonded gate stack. The blank's layer has as many cations as this one. What HSE06 adds to the blank is taken from a blank with eight. No cell was tested for whether bonds still join the silica to the hafnia.", "check_against_measurements": "At this dose the method failed its check. With La, Al and Y, mean shifts from the blank were 0.165 V off, where predicting no shift gives 0.166, though the three came out in the measured order. From the stack with no layer, which wasn't the check's zero, they were 0.05 V off. The measured values were interpolated or scaled from other doses, and the other elements and quantities are unchecked at this one. No measured shift was compared for Be. No measured shift was compared for P.", "limits": "There is no silicon channel, gate metal or fixed charge, and the layer was put at the interface by hand. The potentials have no explicit long-range electrostatics. PET-MAD's energies favour large dipoles more than r²SCAN's do, so it probably exaggerates differences between layers. The slab's free faces can set its gap. The melt's height is fixed by an assumed volume for each oxide, which the added thickness mostly repeats.", "note": "This is one small glass. Its step scatters from glass to glass by 0.6 to 1.2 V, depending on the layer, so only the mean of many is a prediction. A state's shares are as the DFT code divides it among the atoms, and another division would give other shares.", "zero_of_the_shifts": "The blank only adds HfO₂ to HfO₂, which should shift nothing, yet its vacuum step lies 0.21 ± 0.05 V from that of the stack with no layer, for an unknown cause. So the zero of these shifts is unsure by about that much, and those from the blank were mostly more negative than the measured ones. This layer's mean shift is negative from the blank and positive from the stack with no layer, so the calculation doesn't show which way it moves a threshold.", "threshold_shift_of_all_cells_V": {"mean": -0.17, "standard_error": 0.089, "cells": 127, "mean_from_the_stack_with_no_layer": 0.041}, "r2SCAN": {"vacuum_step_hafnia_less_silica_eV": -1.796, "slab_gap_eV": 4.0, "highest_filled_state_shares": {"O": 0.95, "Si": 0.03, "Hf": 0.0, "P": 0.0, "Be": 0.02}, "lowest_empty_state_shares": {"O": 0.39, "Si": 0.0, "Hf": 0.6, "P": 0.0, "Be": 0.0}, "threshold_shift_V": 1.118, "largest_force_left_eV_per_angstrom": 0.108, "dopants": {"Be": {"effective_coordination_number": 2.89, "oxygen_bond_angstrom": 1.577, "share_of_its_oxygens_on_Si": 0.33, "share_of_its_oxygens_on_Hf": 0.67}, "P": {"effective_coordination_number": 3.96, "oxygen_bond_angstrom": 1.54, "share_of_its_oxygens_on_Si": 0.0, "share_of_its_oxygens_on_Hf": 1.0}}, "Si_O_Si_bridges": 45, "oxygens_on_one_Si": 6, "O_O_bonds": 0}, "structure_from_the_learned_potentials": {"cell_angstrom": [10.5, 10.5, 28.0], "elements": "O Si O Si O O O O O O Si O Si O O O O Si O Si O O O Si O O Si O O O O Si Si Si O O Si O Si O O O O O O O Si Si Si O Si O Si Si O Si O O O O Si O Si Si O O O O O O Si O O Hf O O O O O O O Hf O O Hf O O Hf Hf Hf Hf O O O O O Hf O O O O O Hf O Hf Hf Hf O Hf O Hf Hf O O O Hf O Hf Hf O O O O Hf O O O O O O Hf O O Hf O O Hf O O Hf Hf O O O O O O P O Be Be O O P O", "tags": "10001100010110110101101110011001111100011100111000100111100001000000010011211212221112221112221121211221212112211211211221221222211222112112221111111111111", "positions_angstrom": [[1.511, 3.524, 10.086], [8.499, 0.38, 6.569], [6.005, 5.307, 8.162], [9.253, 5.872, 7.104], [6.306, 2.189, 12.073], [6.925, 3.86, 10.138], [2.183, 1.842, 8.35], [8.112, 10.235, 8.013], [0.698, 2.908, 6.43], [6.13, 9.1, 9.595], [9.8, 2.844, 7.277], [9.126, 5.904, 10.932], [1.02, 2.138, 9.451], [5.594, 0.103, 7.543], [2.552, 3.567, 12.495], [8.828, 1.364, 11.577], [1.512, 9.627, 8.019], [6.91, 8.703, 10.977], [10.091, 1.973, 8.613], [9.348, 7.198, 9.964], [4.56, 3.722, 10.304], [7.318, 10.379, 5.557], [6.818, 1.08, 9.8], [5.511, 6.403, 12.635], [6.972, 10.036, 11.918], [7.854, 5.862, 6.272], [1.434, 7.113, 6.255], [10.429, 9.885, 12.356], [2.992, 8.276, 9.952], [1.994, 0.681, 5.99], [9.397, 4.352, 7.643], [0.377, 8.373, 11.998], [10.371, 0.953, 11.905], [1.128, 3.467, 13.253], [10.115, 7.291, 12.903], [6.422, 7.351, 11.665], [5.011, 2.874, 6.355], [5.503, 6.865, 6.054], [4.252, 7.87, 6.062], [8.399, 8.412, 10.436], [1.968, 8.253, 12.42], [0.845, 1.011, 10.605], [9.069, 6.907, 8.368], [4.816, 9.271, 5.346], [0.288, 7.875, 10.427], [4.004, 6.66, 11.97], [5.905, 3.605, 11.407], [2.5, 8.381, 8.411], [2.096, 2.129, 6.746], [8.59, 2.023, 6.547], [3.37, 8.092, 11.509], [5.71, 4.23, 5.773], [5.738, 3.947, 9.038], [9.544, 5.79, 12.533], [8.36, 5.563, 13.584], [7.258, 1.041, 11.37], [0.145, 4.63, 12.68], [1.685, 7.072, 7.875], [0.053, 6.23, 6.137], [9.991, 10.393, 6.263], [1.025, 9.971, 6.489], [5.77, 4.803, 12.418], [6.66, 10.376, 8.725], [6.28, 5.552, 6.561], [3.852, 8.416, 7.529], [5.303, 1.534, 5.473], [3.381, 3.003, 6.32], [5.571, 2.79, 7.899], [1.128, 8.597, 5.66], [0.434, 1.982, 13.014], [5.718, 0.02, 5.92], [2.946, 6.941, 5.569], [1.233, 3.656, 14.882], [8.259, 9.507, 16.95], [6.406, 9.24, 20.834], [6.254, 5.706, 16.796], [1.44, 7.353, 17.64], [6.404, 3.993, 20.835], [8.745, 2.645, 17.381], [8.157, 3.667, 22.646], [8.156, 8.918, 22.647], [4.654, 5.107, 21.129], [2.884, 9.755, 17.638], [3.519, 0.856, 14.16], [9.92, 1.369, 18.503], [9.905, 9.241, 20.83], [1.163, 1.225, 22.594], [8.155, 10.356, 21.12], [1.987, 3.502, 16.666], [2.886, 1.103, 18.532], [7.622, 6.37, 15.231], [9.908, 1.266, 20.639], [4.657, 1.225, 22.593], [2.903, 3.994, 20.836], [3.235, 5.11, 16.86], [8.002, 0.307, 18.932], [4.657, 10.355, 21.121], [7.391, 0.81, 16.297], [1.154, 3.665, 22.654], [8.028, 8.282, 15.453], [4.39, 7.633, 18.339], [6.406, 6.517, 20.644], [2.905, 7.771, 22.225], [8.114, 5.726, 19.011], [2.905, 2.518, 22.221], [3.149, 9.361, 14.081], [9.906, 2.52, 22.222], [1.51, 9.174, 15.192], [1.014, 9.232, 17.08], [1.151, 8.918, 22.648], [1.155, 5.105, 21.128], [9.929, 6.358, 18.226], [3.623, 2.883, 18.079], [2.908, 1.271, 20.633], [6.669, 8.559, 17.831], [2.875, 6.272, 18.464], [4.651, 3.665, 22.649], [6.318, 6.659, 18.556], [4.799, 9.309, 17.254], [9.909, 3.99, 20.835], [8.148, 1.228, 22.591], [9.641, 8.331, 17.886], [1.162, 6.477, 22.597], [1.154, 10.357, 21.12], [9.997, 0.155, 16.901], [2.91, 6.521, 20.641], [2.904, 9.245, 20.839], [9.905, 6.517, 20.644], [8.157, 6.477, 22.599], [9.21, 5.866, 16.511], [5.087, 3.984, 17.137], [6.404, 1.267, 20.635], [4.657, 8.914, 22.647], [6.406, 7.769, 22.226], [1.052, 0.079, 19.005], [6.719, 3.264, 15.92], [9.906, 7.773, 22.223], [4.838, 5.171, 18.958], [1.12, 5.231, 18.947], [6.404, 2.52, 22.219], [8.157, 5.107, 21.126], [4.656, 6.474, 22.603], [4.866, 0.235, 18.972], [0.999, 2.546, 18.154], [6.358, 2.344, 18.076], [4.174, 9.233, 12.29], [4.384, 8.752, 15.419], [7.366, 2.242, 16.845], [5.858, 6.653, 14.161], [6.408, 1.045, 19.071], [2.684, 3.671, 11.013], [2.336, 1.441, 16.3], [4.722, 0.797, 16.388], [3.705, 1.505, 15.519], [3.974, 3.03, 15.489]]}, "structure_after_r2SCAN": {"cell_angstrom": [10.5, 10.5, 28.0], "elements": "O Si O Si O O O O O O Si O Si O O O O Si O Si O O O Si O O Si O O O O Si Si Si O O Si O Si O O O O O O O Si Si Si O Si O Si Si O Si O O O O Si O Si Si O O O O O O Si O O Hf O O O O O O O Hf O O Hf O O Hf Hf Hf Hf O O O O O Hf O O O O O Hf O Hf Hf Hf O Hf O Hf Hf O O O Hf O Hf Hf O O O O Hf O O O O O O Hf O O Hf O O Hf O O Hf Hf O O O O O O P O Be Be O O P O", "tags": "10001100010110110101101110011001111100011100111000100111100001000000010011211212221112221112221121211221212112211211211221221222211222112112221111111111111", "positions_angstrom": [[1.502, 3.56, 10.025], [8.499, 0.38, 6.569], [6.005, 5.307, 8.162], [9.253, 5.872, 7.104], [6.259, 2.187, 12.072], [6.91, 3.857, 10.154], [2.183, 1.842, 8.35], [8.112, 10.235, 8.013], [0.698, 2.908, 6.43], [6.123, 9.094, 9.574], [9.8, 2.844, 7.277], [9.085, 5.942, 10.861], [1.017, 2.154, 9.44], [5.594, 0.103, 7.543], [2.509, 3.624, 12.428], [8.787, 1.384, 11.596], [1.512, 9.627, 8.019], [6.885, 8.707, 10.961], [10.091, 1.973, 8.613], [9.335, 7.248, 9.937], [4.544, 3.732, 10.286], [7.318, 10.379, 5.557], [6.803, 1.076, 9.805], [5.455, 6.417, 12.579], [6.936, 10.032, 11.918], [7.854, 5.862, 6.272], [1.434, 7.113, 6.255], [10.386, 9.909, 12.333], [2.976, 8.258, 9.936], [1.994, 0.681, 5.99], [9.397, 4.352, 7.643], [0.359, 8.406, 11.972], [10.335, 0.983, 11.897], [1.067, 3.527, 13.145], [10.135, 7.279, 12.858], [6.374, 7.336, 11.593], [5.011, 2.874, 6.355], [5.503, 6.865, 6.054], [4.252, 7.87, 6.062], [8.387, 8.447, 10.444], [1.954, 8.347, 12.382], [0.831, 1.048, 10.615], [9.069, 6.907, 8.368], [4.816, 9.271, 5.346], [0.276, 7.914, 10.402], [3.944, 6.678, 11.952], [5.872, 3.608, 11.408], [2.5, 8.381, 8.411], [2.096, 2.129, 6.746], [8.59, 2.023, 6.547], [3.342, 8.11, 11.482], [5.71, 4.23, 5.773], [5.738, 3.947, 9.038], [9.508, 5.811, 12.44], [8.295, 5.616, 13.462], [7.223, 1.04, 11.377], [0.051, 4.607, 12.504], [1.685, 7.072, 7.875], [0.053, 6.23, 6.137], [9.991, 10.393, 6.263], [1.025, 9.971, 6.489], [5.709, 4.813, 12.41], [6.66, 10.376, 8.725], [6.28, 5.552, 6.561], [3.852, 8.416, 7.529], [5.303, 1.534, 5.473], [3.381, 3.003, 6.32], [5.571, 2.79, 7.899], [1.128, 8.597, 5.66], [0.411, 2.014, 13.006], [5.718, 0.02, 5.92], [2.946, 6.941, 5.569], [1.117, 3.886, 14.737], [8.197, 9.793, 16.602], [6.323, 9.61, 20.567], [6.253, 6.0, 16.607], [1.37, 7.712, 17.426], [6.32, 4.363, 20.568], [8.681, 2.954, 17.07], [8.073, 4.037, 22.379], [8.073, 9.289, 22.38], [4.571, 5.478, 20.862], [2.818, 10.105, 17.391], [3.438, 1.161, 13.935], [9.827, 1.676, 18.221], [9.821, 9.611, 20.564], [1.079, 1.595, 22.327], [8.071, 10.726, 20.854], [1.898, 3.87, 16.498], [2.795, 1.456, 18.268], [7.621, 6.567, 15.052], [9.825, 1.637, 20.373], [4.573, 1.595, 22.326], [2.819, 4.364, 20.569], [3.181, 5.474, 16.593], [7.924, 0.677, 18.678], [4.573, 10.725, 20.855], [7.295, 1.119, 16.033], [1.07, 4.035, 22.387], [8.02, 8.504, 15.167], [4.328, 8.001, 18.107], [6.322, 6.888, 20.377], [2.821, 8.141, 21.959], [8.048, 6.104, 18.766], [2.821, 2.888, 21.954], [3.114, 9.656, 13.883], [9.822, 2.891, 21.955], [1.462, 9.463, 14.96], [0.951, 9.574, 16.83], [1.067, 9.288, 22.381], [1.072, 5.476, 20.862], [9.882, 6.71, 18.006], [3.555, 3.238, 17.818], [2.824, 1.641, 20.367], [6.617, 8.901, 17.541], [2.827, 6.633, 18.2], [4.568, 4.035, 22.383], [6.249, 7.02, 18.306], [4.738, 9.674, 17.023], [9.825, 4.36, 20.568], [8.065, 1.598, 22.324], [9.557, 8.669, 17.613], [1.078, 6.848, 22.331], [1.07, 10.727, 20.854], [9.92, 0.473, 16.613], [2.826, 6.891, 20.374], [2.82, 9.616, 20.572], [9.821, 6.887, 20.377], [8.074, 6.847, 22.332], [9.22, 6.136, 16.305], [5.016, 4.326, 16.856], [6.32, 1.638, 20.368], [4.573, 9.285, 22.38], [6.323, 8.139, 21.959], [0.96, 0.402, 18.737], [6.648, 3.582, 15.629], [9.822, 8.143, 21.956], [4.757, 5.531, 18.696], [1.074, 5.554, 18.667], [6.32, 2.89, 21.952], [8.074, 5.477, 20.859], [4.572, 6.844, 22.336], [4.8, 0.605, 18.713], [0.937, 2.852, 17.951], [6.3, 2.693, 17.805], [4.165, 9.301, 12.162], [4.344, 9.053, 15.211], [7.289, 2.562, 16.56], [5.797, 6.748, 14.087], [6.343, 1.407, 18.808], [2.674, 3.72, 10.949], [2.262, 1.792, 16.072], [4.64, 1.144, 16.144], [3.619, 1.85, 15.278], [3.897, 3.368, 15.232]]}, "run_times": ["melt and quench of 2 cells with the learned potential PET-MAD, 64 runs (155 atoms): 3,953 to 5,178 s each on 4 vCPUs (AMD EPYC).", "r²SCAN relaxation, 128 runs (155 atoms): 99 to 904 s each on 16 vCPUs (AMD EPYC, Intel Xeon).", "HSE06 single point, 3 runs (155 atoms): 358 to 512 s each on 16 vCPUs (AMD EPYC)."]}